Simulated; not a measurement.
{"formula": "Cs3LiCo2Br8", "space_group": "P-3m1", "property": "electric field gradients and quadrupole couplings", "method": {"name": "r²SCAN+U+rVV10 (U = 2.3 eV on Co)", "program": "dft", "known_error": "In our tests on 74 crystals, none a known magnet or with a U, 83 quadrupole couplings lay typically 10% from the measured ones, but small ones can be far off, and in four salts with nearly degenerate d orbitals Fe's Mössbauer splittings were mostly 1.6 to 3 times too large."}, "notes": ["The gradients are for atoms at rest. Vzz is the tensor's principal value of largest size. A coupling is the size of eQVzz/h, for the isotope's tabulated quadrupole moment Q (Stone, IAEA, INDC(NDS)-0833, 2021). A site's number counts its element's sites in the structure's order.", "The gradients are those of the magnetic state, whose order, uneven filling of the orbitals or slight distortion can give a site a gradient or an asymmetry that the structure's symmetry forbids. Where it makes a site's atoms differ, the largest is given. An NQR line leaves out the hyperfine field of that order, which would split it.", "The remaining notes are on the crystal's structure and ground state.", "In our tests on five chlorides and bromides, the gap in r²SCAN with a U was up to 1.5 eV too narrow.", "r²SCAN+U+rVV10 can choose the wrong magnetic order, or give one to a crystal that really has none."], "caution": "The crystal's structure or ground state is in some doubt; see the notes after the results.", "structure": {"cell": {"a": 7.52, "c": 9.782}, "sites": [["Cs", "1a", 0, 0, 0], ["Cs", "2d", "1/3", "2/3", 0.3682], ["Li", "1b", 0, 0, 0.5], ["Co", "2d", "1/3", "2/3", 0.7745], ["Br", "2d", "1/3", "2/3", 1.0161], ["Br", "6i", 0.1623, 0.8377, 0.6779]], "relaxed_in": "r²SCAN+U+rVV10 (U = 2.3 eV on Co)", "starting_structure": "a calculated one from the Alexandria database"}, "values": {"sites": {"Cs1": {"Vzz_1e21_V_per_m2": -4.05, "asymmetry": 0.0, "isotope": "133Cs", "quadrupole_coupling_size_MHz": 0.336, "highest_NQR_line_MHz": 0.072}, "Cs2": {"Vzz_1e21_V_per_m2": -0.66, "asymmetry": 0.01, "isotope": "133Cs", "quadrupole_coupling_size_MHz": 0.055, "highest_NQR_line_MHz": 0.012}, "Li": {"Vzz_1e21_V_per_m2": 0.0}, "Co": {"Vzz_1e21_V_per_m2": 0.56, "asymmetry": 0.05, "isotope": "59Co", "quadrupole_coupling_size_MHz": 5.72, "highest_NQR_line_MHz": 1.23}, "Br1": {"Vzz_1e21_V_per_m2": 20.8, "asymmetry": 0.0, "Vzz_axis": "along c (towards a neighbouring Co)", "isotope": "79Br", "quadrupole_coupling_size_MHz": 155, "highest_NQR_line_MHz": 77.6}, "Br2": {"Vzz_1e21_V_per_m2": 19.2, "asymmetry": 0.09, "Vzz_axis": "towards a neighbouring Co", "isotope": "79Br", "quadrupole_coupling_size_MHz": 143, "highest_NQR_line_MHz": 71.7}}}, "ground_state": {"method": "r²SCAN+U+rVV10", "program": "dft", "energy_above_hull_meV_per_atom": 30, "magnetic_order": "antiferromagnetic"}, "notes_on_the_results": {"notes": ["By Löwdin's projections, Br1's p orbital along the axis of Vzz holds 1.72 electrons, and the two across it 1.91 each on average; Br2's p orbital along the axis of Vzz holds 1.78 electrons, and the two across it 1.87 each on average. These counts move charge from anions to cations, so they compare only between sites with like neighbours, and to about 0.03 electron. In our tests an imbalance of under 0.2 electron followed the gradient poorly.", "At Li, Vzz is under 0.005 in size, and is counted as zero.", "The remaining notes are on the crystal's structure and ground state.", "The electrons with a U may settle in several states, and this is the lowest that a search found in this cell."]}, "run_times": {"this_property": ["r²SCAN+U+rVV10 single point with electric field gradients (28 atoms, 72 k-points, spin-polarised): 1.7 min on 16 vCPUs (Intel Xeon).", "r²SCAN+U+rVV10 single point (28 atoms, 72 k-points, spin-polarised): 2.4 min on 16 vCPUs (Intel Xeon).", "Together these used 66 vCPU-minutes."]}}